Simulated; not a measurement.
{"formula": "La6MoO12", "space_group": "R-3", "property": "quasiparticle band gap", "method": {"name": "G₀W₀ from r²SCAN, without phonons or spin–orbit coupling, but for the values that name the coupling", "program": "dft", "known_error": "In our tests on 47 oxides of early transition metals, G₀W₀ from r²SCAN was nearly always too wide: by 0.3 eV on average against ten band gaps, and by 1.2 against 37 edges of absorption. With Ti, V or Cr that is probably partly because our basis is incomplete."}, "notes": ["For the gap with spin–orbit coupling, each band edge is moved as the coupling moves it in r²SCAN.", "Excitons absorb light below this gap: by some tens of meV in a covalent semiconductor, by up to several tenths of an eV in an oxide, and by 1 to 4 eV where molecular ions or separate groups, such as NO₂⁻ or VO₄³⁻, hold them.", "The DFT code gives the quasiparticle levels, and our own scripts extrapolate them in plane waves and k-points and interpolate them onto a denser mesh of k-points.", "Coordinates of k are in the reciprocal axes of the conventional cell."], "caution": "Some of these results are doubtful; see the notes after them.", "structure": {"cell": {"a": 10.294, "c": 9.939}, "sites": [["La", "18f", 0.0482, 0.2566, 0.6486], ["Mo", "3a", 0, 0, 0], ["O", "18f", 0.0375, 0.2277, 0.4046], ["O", "18f", 0.0403, 0.1754, 0.8939]], "relaxed_in": "r²SCAN", "starting_structure": "a calculated one from the Alexandria database"}, "values": {"band_gap_eV": 4.18, "gap_type": "direct, or nearly so", "valence_top_at": "zone-boundary point k = (0.5, 0.5, 0)", "conduction_bottom_at": "zone-boundary point k = (0.5, 0.5, 0)", "least_direct_gap_eV": 4.18, "numerical_error_eV": 0.06, "quasiparticle_weight_at_valence_top": 0.75, "quasiparticle_weight_at_conduction_bottom": 0.76, "gap_between_the_same_states_in_r²SCAN_eV": 2.79, "gap_between_the_same_states_with_bare_exchange_eV": 12.9, "band_gap_with_spin_orbit_eV": 4.15, "least_direct_gap_with_spin_orbit_eV": 4.15}, "ground_state": {"method": "r²SCAN", "program": "dft", "energy_above_hull_meV_per_atom": 8, "band_gap_eV": 2.78, "magnetic_order": "none"}, "notes_on_the_results": {"notes": ["Other k-points, in another valley or along a flat band, lie so near an edge in energy that whether the gap is direct is too close to tell. Taken at face value, the valence band is about as high at a point near k = (0.54, −0.43, 0.05) as at the zone-boundary point k = (0.5, 0.5, 0), and the conduction band is 0.02 eV higher at a point near k = (0.75, 0, 0) than at the zone-boundary point k = (0.5, 0.5, 0).", "In r²SCAN the valence-band top is at a point near k = (0.5, −0.42, 0.07), where G₀W₀'s band is too near its own top to tell which is higher.", "On 16 k-points, with the screening and the empty bands cut off at 100 eV, G₀W₀'s gap is an unconverged 4.06 eV. Extrapolating the mesh, from 8 and 16 points, changes that by −0.01 eV. Extrapolating the basis, by runs with harder PAW files and cutoffs of up to 260 eV on a coarser mesh, and by a remainder that is fitted to higher cutoffs in small cells, changes it by +0.13 eV. The numerical error is about ±0.06 eV, mostly from the basis."]}, "run_times": {"this_property": ["G₀W₀@r²SCAN quasiparticle energies with their ground state, 3 runs (19 atoms): from 29 s (4 k-points, 766 bands, 100 eV screening cutoff) to 60 s (2×2×2 k-mesh, 766 bands, 100 eV screening cutoff) on 4 vCPUs (AMD EPYC), summing to 2.4 min.", "G₀W₀@r²SCAN quasiparticle energies with their ground state, 2 runs (19 atoms): 29 s (4 k-points, 1,539 bands, 165 eV screening cutoff) and 39 s (16 k-points, 766 bands, 100 eV screening cutoff) on 16 vCPUs (AMD EPYC).", "G₀W₀@r²SCAN quasiparticle energies with their ground state (19 atoms, 4 k-points, 2,970 bands, 260 eV screening cutoff): 3.5 min on 60 vCPUs (Intel Xeon).", "r²SCAN single point with band energies, 2 runs (19 atoms, 54 k-points, bands at 2 k-points): 18 s each on 4 vCPUs (AMD EPYC).", "r²SCAN+SOC single point with band energies (19 atoms, 54 k-points, with a search for the band edges over many further k-points): 29 s on 16 vCPUs (AMD EPYC).", "Together these used 4.1 vCPU-hours."]}}